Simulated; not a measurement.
{"material": "amorphous P₀.₉Tb₀.₁O₂.₄ on GaN", "family": "amorphous insulators on GaN and silicon carbide", "design": {"channel": "GaN", "host": "P", "guest": "Tb", "share": 0.1, "nitrogen": 0}, "what": "one cell of amorphous P₀.₉Tb₀.₁O₂.₄", "formula": "Tb3O77P29", "method": "Quenched from the melt with the learned potential PET-MAD, which also gave the vibrations, and relaxed with its cell in r²SCAN (our DFT code). The gap with vibrations is from one snapshot, so its difference from the gap at rest is noisy. A gap is at Γ. It passes over one filled level for every 20 anions, and up to as many empty ones that are spread over fewer than ten atoms. The optical permittivity is from r²SCAN in VASP.", "check_against_measurements": {"summary": "Barriers for holes were compared with 18 photoemission values from three groups, mostly of simple oxides on GaN. A change of insulator within one group's values was 0.63 eV off, against 1.03 eV for predicting no change, but among the metal oxides alone it was hardly better than predicting no change. Barriers for electrons failed the same check (1.6 eV off, no better than no change), and oxynitrides, the interface's own dipole and the other properties are unchecked.", "properties": {"barrier for holes": {"bar": "missed, with an error in a change of 0.63 eV, where 0.5 was allowed and predicting no change gives 1.03", "least_change_taken_as_resolved": "0.65 eV"}}, "failed": {"barrier for electrons": "an error in a change of 1.63 eV, against a bar of 0.50 and 1.60 for predicting no change"}}, "known_limit": "Against 12 measured cases on GaN and SiC, ten of this method's conduction edges were within about 0.8 eV, as often high as low. MgO's was about 3 eV too low, and that of an oxide of Al and Ti 1.5 eV too high. So a change in the barrier for electrons between insulators was no better than predicting none. Where our DFT code holds a lanthanide's 4f shell in the core, it uses pslibrary's PAW files with an added f projector. That projector was set by agreement with VASP, so a repeat in VASP isn't wholly independent.", "caveats": ["The learned potential treated Tb as Y. DFT has Tb with its 4f shell in the core, so the edges leave out any 4f levels.", "By our own rule, a cell is partly crystallised if its cations' strongest Bragg peak is over half a perfect crystal's. Glassy ones have 0.15 to 0.4 of it, and some lie between.", "The hybrid's gaps of these glasses can miss those of real films by about 2 eV either way. Silica's is 9.9 eV against a measured 8.9 (Afanas'ev and Stesmans, 2000), and MgO's barriers on GaN are 2.3 eV for holes and 0.1 for electrons, against a measured 1.2 and 2.8 (Supardan and colleagues, 2019)."], "quench_ps": 13.8, "partly_crystallised": false, "density_g_cm3": 2.19, "optical_permittivity_zz": 2.021, "gap_ev": {"r2scan": 4.633, "hse06": 5.781, "dielectric_dependent_pbe0": 9.248, "dielectric_dependent_pbe0_with_vibrations": 9.738}, "cations": {"P": {"anions_around": 4.0, "median_bond_angstrom": 1.57}, "Tb": {"anions_around": 7.0, "median_bond_angstrom": 2.309}}, "largest_force_left_ev_angstrom": 0.19, "structure_from_learned_potential": {"lattice_angstrom": [[13.315, 0.0, 0.0], [0.0, 13.315, 0.0], [0.0, 0.0, 13.315]], "sites_fractional": [["P", 0.7719, 0.9153, 0.5699], ["O", 0.7898, 0.8326, 0.6381], ["O", 0.6184, 0.4333, 0.5256], ["O", 0.1859, 0.8569, 0.9815], ["P", 0.7106, 0.4387, 0.8844], ["O", 0.0037, 0.8228, 0.0378], ["O", 0.3025, 0.2914, 0.4393], ["P", 0.2845, 0.4368, 0.0198], ["O", 0.8718, 0.3687, 0.1326], ["O", 0.3343, 0.4616, 0.13], ["O", 0.3856, 0.1325, 0.1375], ["O", 0.9616, 0.0387, 0.1263], ["O", 0.8475, 0.8786, 0.4592], ["P", 0.1309, 0.9053, 0.3489], ["O", 0.6221, 0.7123, 0.9123], ["P", 0.8706, 0.0159, 0.0643], ["O", 0.7131, 0.888, 0.2822], ["O", 0.6249, 0.0692, 0.8623], ["O", 0.4754, 0.47, 0.6975], ["O", 0.6125, 0.2398, 0.5236], ["O", 0.7478, 0.5348, 0.9309], ["O", 0.3364, 0.1502, 0.3108], ["O", 0.4689, 0.8203, 0.0524], ["O", 0.1145, 0.1145, 0.4155], ["P", 0.5386, 0.6791, 0.8457], ["O", 0.6153, 0.4035, 0.9616], ["P", 0.3303, 0.2029, 0.2063], ["O", 0.7808, 0.4233, 0.2888], ["O", 0.2886, 0.1009, 0.4819], ["O", 0.2206, 0.2188, 0.1814], ["O", 0.7984, 0.9395, 0.127], ["O", 0.6506, 0.7996, 0.0989], ["P", 0.9968, 0.15, 0.4054], ["P", 0.6005, 0.4474, 0.0673], ["O", 0.9832, 0.838, 0.8471], ["P", 0.4239, 0.4159, 0.1897], ["P", 0.7469, 0.3197, 0.333], ["O", 0.2019, 0.6052, 0.8346], ["O", 0.4727, 0.1657, 0.6369], ["O", 0.1404, 0.3901, 0.2161], ["O", 0.596, 0.557, 0.0806], ["P", 0.6469, 0.3417, 0.4763], ["O", 0.8948, 0.9017, 0.2796], ["O", 0.7823, 0.2331, 0.2745], ["P", 0.3407, 0.1912, 0.4252], ["P", 0.592, 0.8734, 0.2888], ["O", 0.3007, 0.174, 0.9695], ["O", 0.0281, 0.8726, 0.4043], ["O", 0.1351, 0.7726, 0.1497], ["P", 0.2162, 0.6259, 0.9404], ["P", 0.1785, 0.0551, 0.4952], ["O", 0.5888, 0.0639, 0.5151], ["P", 0.5641, 0.9495, 0.4873], ["O", 0.8028, 0.5495, 0.1472], ["O", 0.8401, 0.773, 0.9645], ["P", 0.2319, 0.7762, 0.2188], ["O", 0.4805, 0.1064, 0.9816], ["O", 0.4503, 0.7466, 0.836], ["O", 0.1129, 0.6791, 0.9887], ["O", 0.6278, 0.3266, 0.3546], ["Tb", 0.7329, 0.6678, 0.0339], ["P", 0.147, 0.3135, 0.1386], ["O", 0.938, 0.0376, 0.4025], ["O", 0.6623, 0.8927, 0.5123], ["O", 0.5049, 0.5638, 0.8722], ["O", 0.4586, 0.4703, 0.2765], ["O", 0.9609, 0.2036, 0.4925], ["P", 0.526, 0.1597, 0.5432], ["P", 0.7948, 0.4412, 0.167], ["O", 0.1819, 0.7986, 0.3278], ["O", 0.5505, 0.9242, 0.1905], ["O", 0.4563, 0.1714, 0.4442], ["O", 0.3582, 0.4206, 0.9424], ["O", 0.1955, 0.9485, 0.4376], ["P", 0.9257, 0.8409, 0.9393], ["O", 0.3167, 0.8403, 0.1903], ["P", 0.8035, 0.8602, 0.2121], ["P", 0.9226, 0.9255, 0.3908], ["O", 0.9901, 0.1855, 0.2996], ["P", 0.5432, 0.5218, 0.764], ["O", 0.5686, 0.9607, 0.3661], ["P", 0.5436, 0.0227, 0.918], ["O", 0.4675, 0.9528, 0.8727], ["O", 0.8911, 0.9556, 0.9659], ["O", 0.6865, 0.3976, 0.1337], ["O", 0.6439, 0.4623, 0.7869], ["P", 0.1138, 0.7884, 0.0294], ["O", 0.1427, 0.0445, 0.5964], ["O", 0.5945, 0.9602, 0.0147], ["Tb", 0.9148, 0.2065, 0.1522], ["O", 0.2136, 0.3456, 0.0437], ["O", 0.7767, 0.3541, 0.867], ["O", 0.7666, 0.324, 0.4511], ["O", 0.7879, 0.0235, 0.5736], ["O", 0.3008, 0.6876, 0.9831], ["O", 0.3877, 0.3032, 0.218], ["O", 0.8205, 0.7556, 0.1842], ["P", 0.3656, 0.0978, 0.013], ["O", 0.4688, 0.9127, 0.5237], ["O", 0.5054, 0.3875, 0.1066], ["P", 0.5646, 0.8692, 0.0812], ["O", 0.5609, 0.7729, 0.3154], ["O", 0.3358, 0.9904, 0.0241], ["O", 0.8128, 0.111, 0.0484], ["O", 0.118, 0.9667, 0.2599], ["O", 0.2084, 0.5259, 0.0117], ["O", 0.0603, 0.2567, 0.0971], ["Tb", 0.3566, 0.8445, 0.939], ["O", 0.5783, 0.6365, 0.738]]}, "structure_after_r2scan": {"lattice_angstrom": [[13.679, -0.168, -0.545], [-0.168, 12.898, 0.363], [-0.545, 0.363, 11.237]], "sites_fractional": [["P", 0.6861, 0.0135, 0.7116], ["O", 0.7421, 0.9238, 0.7608], ["O", 0.5957, 0.4674, 0.465], ["O", 0.165, 0.8774, 0.9322], ["P", 0.6725, 0.4591, 0.7953], ["O", 0.9921, 0.8308, 0.9998], ["O", 0.2282, 0.2457, 0.4351], ["P", 0.2508, 0.4286, 0.943], ["O", 0.8772, 0.3436, 0.1301], ["O", 0.3451, 0.4315, 0.0397], ["O", 0.4049, 0.119, 0.1351], ["O", 0.9794, 0.0278, 0.1353], ["O", 0.9194, 0.7589, 0.5201], ["P", 0.1802, 0.8602, 0.4017], ["O", 0.5853, 0.724, 0.8776], ["P", 0.8796, 0.0116, 0.0722], ["O", 0.7506, 0.8726, 0.3302], ["O", 0.6331, 0.0617, 0.8264], ["O", 0.4075, 0.5033, 0.6089], ["O", 0.589, 0.2812, 0.5611], ["O", 0.7162, 0.5537, 0.8518], ["O", 0.3505, 0.1419, 0.329], ["O", 0.4672, 0.8423, 0.0617], ["O", 0.1378, 0.0368, 0.506], ["P", 0.4943, 0.6966, 0.803], ["O", 0.6071, 0.3999, 0.9012], ["P", 0.3475, 0.1945, 0.1998], ["O", 0.7887, 0.419, 0.2887], ["O", 0.3145, 0.0814, 0.5318], ["O", 0.241, 0.2043, 0.15], ["O", 0.8222, 0.918, 0.1412], ["O", 0.6444, 0.7771, 0.1076], ["P", 0.0195, 0.0708, 0.5076], ["P", 0.6063, 0.431, 0.0309], ["O", 0.9446, 0.8708, 0.779], ["P", 0.4257, 0.4113, 0.1421], ["P", 0.7596, 0.3173, 0.3625], ["O", 0.2023, 0.6558, 0.7816], ["O", 0.4889, 0.1603, 0.6942], ["O", 0.2055, 0.3874, 0.2144], ["O", 0.6059, 0.5417, 0.0545], ["P", 0.6354, 0.3651, 0.4755], ["O", 0.9284, 0.8723, 0.3249], ["O", 0.8157, 0.227, 0.3376], ["P", 0.3167, 0.187, 0.45], ["P", 0.6343, 0.8662, 0.3436], ["O", 0.3722, 0.2393, 0.9533], ["O", 0.0834, 0.8214, 0.4445], ["O", 0.1306, 0.7938, 0.1368], ["P", 0.2075, 0.6474, 0.9112], ["P", 0.2343, 0.0022, 0.5782], ["O", 0.5392, 0.1089, 0.4874], ["P", 0.5434, 0.9831, 0.5089], ["O", 0.8121, 0.5307, 0.1005], ["O", 0.8252, 0.7827, 0.9294], ["P", 0.2168, 0.8492, 0.2052], ["O", 0.5101, 0.11, 0.9639], ["O", 0.4076, 0.7632, 0.8025], ["O", 0.1014, 0.6887, 0.9567], ["O", 0.6419, 0.3067, 0.3485], ["Tb", 0.7208, 0.6667, 0.998], ["P", 0.1666, 0.3092, 0.1347], ["O", 0.9741, 0.9514, 0.5205], ["O", 0.5839, 0.9617, 0.6395], ["O", 0.4624, 0.5734, 0.8244], ["O", 0.4491, 0.4907, 0.2247], ["O", 0.0057, 0.1262, 0.6119], ["P", 0.5096, 0.1923, 0.574], ["P", 0.8026, 0.4217, 0.1455], ["O", 0.2316, 0.7773, 0.3321], ["O", 0.5865, 0.9184, 0.2209], ["O", 0.4148, 0.2421, 0.4974], ["O", 0.2731, 0.4172, 0.8223], ["O", 0.2522, 0.8992, 0.5014], ["P", 0.9007, 0.8607, 0.8916], ["O", 0.3003, 0.8871, 0.1442], ["P", 0.8295, 0.8361, 0.2484], ["P", 0.9651, 0.8466, 0.4613], ["O", 0.9958, 0.1079, 0.3803], ["P", 0.4826, 0.5493, 0.6881], ["O", 0.6299, 0.9614, 0.427], ["P", 0.5529, 0.0158, 0.9009], ["O", 0.4747, 0.9523, 0.8416], ["O", 0.8779, 0.9725, 0.944], ["O", 0.6966, 0.3721, 0.1006], ["O", 0.5814, 0.4886, 0.7017], ["P", 0.0986, 0.8029, 0.9906], ["O", 0.2464, 0.9731, 0.7045], ["O", 0.6126, 0.9543, 0.0097], ["Tb", 0.9358, 0.1878, 0.2066], ["O", 0.181, 0.3411, 0.9974], ["O", 0.7297, 0.3828, 0.744], ["O", 0.7549, 0.3519, 0.4951], ["O", 0.715, 0.1039, 0.6372], ["O", 0.2843, 0.7047, 0.9878], ["O", 0.3992, 0.3012, 0.2127], ["O", 0.828, 0.7292, 0.214], ["P", 0.3965, 0.1309, 0.9812], ["O", 0.4508, 0.9331, 0.471], ["O", 0.5153, 0.369, 0.077], ["P", 0.5726, 0.862, 0.0955], ["O", 0.5967, 0.7663, 0.3846], ["O", 0.3329, 0.0408, 0.9484], ["O", 0.8212, 0.1079, 0.078], ["O", 0.1683, 0.9359, 0.2852], ["O", 0.198, 0.5308, 0.9708], ["O", 0.0692, 0.2561, 0.1394], ["Tb", 0.3389, 0.8676, 0.9207], ["O", 0.5143, 0.6708, 0.6675]]}, "run_times": ["r²SCAN and HSE06 on the channel's crystal in our DFT code (4 atoms): 11 s on 16 vCPUs (Intel Xeon).", "melt, quench and vibrations of the glass with PET-MAD, 6 runs (109 atoms): 828 to 916 s each on 4 vCPUs (Intel Xeon).", "r²SCAN relaxation of the glass in our DFT code, 6 runs (109 atoms): 423 to 2,492 s each on 16 vCPUs (Intel Xeon).", "levels of the glass in our DFT code, once with HSE06 and twice with dielectric-dependent PBE0, 6 runs (109 atoms): 399 to 533 s each on 16 vCPUs (Intel Xeon).", "melt and quench of the insulator on the channel with PET-MAD, 10 runs (286 atoms): 1,171 to 1,795 s each on 16 vCPUs (AMD EPYC).", "r²SCAN relaxation of the stack in our DFT code, 10 runs (376 atoms): 745 to 2,177 s each on 16 vCPUs (Intel Xeon)."]}